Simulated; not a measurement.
{"material": "amorphous Si₈₁Mg₁₉ oxynitride with 9% N", "nominal_atomic_percent": {"Mg": 6.95, "N": 5.71, "O": 57.69, "Si": 29.65}, "how_its_cells_were_made": "The learned potential PET-MAD-S 1.6 cooled 6 melts of about 101 atoms (starting temperature 3900 to 4300 K) at 85 to 95 K/ps, with its pressure corrected to DFT's, to 45% of their starting temperature, and then to 300 K in a few ps. VASP, in r²SCAN+rVV10 without spin, then relaxed each glass's atoms and volume at 0 K. Springs kept the hot anions from pairing. So fast a quench leaves more disorder than a real glass has, and the composition may really crystallise or unmix.", "cell": "Number 3 of 6. One cell's values scatter about the glass's.", "atoms_in_the_cell": {"Mg": 7, "N": 6, "O": 58, "Si": 30}, "structure": {"method": "A learned potential's quench, last relaxed in r²SCAN+rVV10 by our DFT code.", "cubic_cell_side_angstrom": 11.23, "positions_angstrom": {"Mg": [[8.6, 5.29, 6.85], [5.16, 5.92, 7.65], [10.26, 3.4, 5.93], [2.24, 5.57, 9.95], [8.34, 8.78, 6.64], [3.5, 8.29, 9.65], [5.54, 3.06, 9.86]], "N": [[6.71, 6.71, 10.72], [3.13, 11.04, 2.28], [1.85, 1.95, 7.29], [4.58, 5.2, 5.81], [5.67, 2.5, 5.44], [7.67, 0.79, 6.83]], "O": [[6.89, 2.46, 11.09], [0.54, 11.16, 8.51], [7.93, 10.65, 2.71], [2.26, 0.5, 4.9], [7.65, 1.65, 4.07], [4.72, 7.67, 5.14], [3.96, 1.69, 9.31], [7.7, 8.31, 1.52], [0.45, 2.5, 5.03], [5.09, 4.94, 9.42], [3.08, 2.98, 5.04], [9.2, 10.89, 5.1], [7.15, 6.03, 7.99], [0.63, 0.82, 1.56], [8.11, 3.46, 6.31], [6.07, 3.6, 2.99], [2.37, 3.81, 9.36], [2.21, 7.07, 8.72], [3.68, 10.16, 9.68], [9.18, 6.88, 9.52], [4.95, 8.03, 8.33], [0.47, 6.33, 6.82], [2.35, 0.75, 11.03], [4.42, 10.23, 4.61], [9.37, 1.34, 0.54], [7.47, 8.52, 8.56], [10.0, 5.14, 5.17], [10.34, 1.43, 6.98], [1.34, 9.7, 0.53], [0.17, 8.55, 8.15], [9.11, 6.15, 0.75], [9.1, 3.44, 10.19], [4.13, 3.32, 7.45], [10.29, 9.8, 10.12], [6.4, 2.26, 8.18], [11.07, 5.17, 10.23], [3.79, 6.71, 10.81], [2.02, 8.34, 6.33], [2.52, 6.63, 4.37], [9.92, 0.99, 3.04], [0.09, 7.58, 4.59], [8.27, 0.89, 9.52], [6.69, 8.85, 3.97], [5.6, 9.92, 1.83], [4.84, 0.59, 0.26], [6.11, 10.71, 8.65], [2.02, 9.26, 3.91], [0.02, 2.44, 9.28], [10.09, 4.31, 7.84], [6.31, 9.31, 6.43], [10.17, 10.09, 1.37], [6.98, 5.91, 2.17], [5.38, 1.12, 2.89], [9.24, 7.22, 6.29], [9.52, 10.2, 7.53], [4.58, 5.81, 3.13], [11.07, 7.65, 0.08], [5.14, 4.78, 0.77]], "Si": [[1.26, 7.53, 7.52], [0.41, 1.48, 8.04], [4.34, 3.55, 5.86], [1.86, 1.99, 5.49], [2.93, 10.6, 3.96], [10.4, 3.85, 9.32], [11.02, 9.27, 0.26], [5.67, 4.98, 2.29], [7.58, 6.97, 9.22], [4.77, 0.1, 1.8], [1.88, 11.17, 1.09], [2.97, 2.72, 8.38], [10.13, 6.43, 10.76], [6.14, 2.22, 3.81], [7.63, 6.77, 0.98], [3.73, 0.38, 10.28], [4.09, 6.25, 4.62], [6.98, 9.39, 2.46], [8.36, 2.07, 10.72], [5.15, 5.85, 10.75], [1.67, 7.94, 4.77], [6.02, 9.18, 8.09], [8.63, 0.42, 3.75], [6.99, 2.38, 6.55], [9.24, 0.31, 6.59], [5.46, 9.05, 5.01], [7.09, 0.77, 8.44], [10.77, 9.92, 8.61], [10.56, 6.54, 5.62], [10.29, 0.51, 1.56]]}}, "density": {"method": "The volume that VASP's r²SCAN+rVV10 gave after the learned potential's quench.", "known_error": "It was 4% from the measured density (root mean square) in 45 oxide glasses and dense films.", "g_per_cm3": 2.37}, "thermal_conductivity": {"method": "Calculated by the harmonic theory of Allen and Feldman, in r²SCAN+rVV10 without spin, by our plane-wave PAW DFT code. That relaxed the cell's atoms again at its volume, to 0.003 eV/Å, and found its force constants by perturbation theory, at 500 eV and Γ. They were interpolated to 4×4×4 wavevectors, with the long-ranged forces of the Born charges. A mode's diffusivity sums its couplings to the others by the heat flux, and we gave that sum's delta function a Gaussian's standard deviation of 1.5 meV, which is four spacings of the lower half of the modes. The modes have Bose–Einstein statistics, and the structure is frozen at every temperature. Anharmonicity, the long free paths of sound waves, any electrons' heat and a film's interfaces are left out.", "known_error": "It usually reads low, and it failed its check on films. For about 55 bulk oxide glasses at room temperature, it gave a median 0.8 of the measured value, and 0.65 to 1.1 for eight in ten. About a quarter of those were measured as diffusivities, which we multiplied by our own heat capacities. For 19 oxide and nitride films the median was 0.8 too, but that range was 0.5 to 1.6, and it predicted the changes between one laboratory's films no better than assuming none. In–Zn and In–Ga–Zn oxides read 0.45 to 0.75, and no oxide of Hf or Zr could be checked. Other temperatures are nearly unchecked, and the cold values can be much lower still, as Si₃N₄'s was at 100 K.", "at_300_k_w_per_m_k": 0.942, "along_x_y_and_z_at_300_k_w_per_m_k": [0.898, 1.04, 0.889], "by_temperature_w_per_m_k": {"100 K": 0.454, "150 K": 0.644, "200 K": 0.776, "250 K": 0.871, "300 K": 0.942, "400 K": 1.04, "500 K": 1.1, "600 K": 1.14}}, "dielectric_response": {"method": "Perturbation theory in r²SCAN+rVV10 by our DFT code, on a shifted 2×2×2 mesh, with the ions' part from the harmonic modes at Γ. One soft mode can dominate that part in a cell.", "known_error": "These weren't themselves checked against measurements. In 356 oxide cells both constants were a median 2% above those of a method in VASP, whose static constant erred by about 25% against measured oxides. That one was 1.6 to 1.8 times too high for five of nine films with much La or Zr, and only 0.4 to 0.6 of the four highest measured constants, those of Nb₂O₅, SrTa₂O₆, LaLuO₃ and a bismuth borate.", "electronic_dielectric_constant": 2.35, "static_dielectric_constant": 5.17, "mean_born_charges_e": {"Mg": 2.01, "N": -1.99, "O": -1.66, "Si": 3.13}}, "run_times": ["r²SCAN+rVV10 relaxation, perturbation theory with a field and Allen–Feldman sums in our DFT code (101 atoms): 327 s on 16 vCPUs (AMD EPYC)."]}